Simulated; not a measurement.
{"formula": "CoSiF6·6H2O", "space_group": "P-1", "property": "electric field gradients and quadrupole couplings", "method": {"name": "r²SCAN+U+rVV10 (U = 2.3 eV on Co)", "program": "dft", "known_error": "In our tests on 74 crystals, none a known magnet or with a U, 83 quadrupole couplings lay typically 10% from the measured ones, but small ones can be far off, and in four salts with nearly degenerate d orbitals Fe's Mössbauer splittings were mostly 1.6 to 3 times too large."}, "notes": ["The gradients are for atoms at rest. Vzz is the tensor's principal value of largest size. A coupling is the size of eQVzz/h, for the isotope's tabulated quadrupole moment Q (Stone, IAEA, INDC(NDS)-0833, 2021). A site's number counts its element's sites in the structure's order.", "The gradients are those of the magnetic state, whose order, uneven filling of the orbitals or slight distortion can give a site a gradient or an asymmetry that the structure's symmetry forbids. Where it makes a site's atoms differ, the largest is given. An NQR line leaves out the hyperfine field of that order, which would split it.", "Our tests had no ²H. Where water or a CH₃, NH₃ or NH₄ group turns, a measured coupling is an average, and can be far smaller.", "The remaining notes are on the crystal's structure and ground state.", "In our tests on oxides, the gap in r²SCAN with a U missed measured ones by 0.5 eV on average, and was about as often too wide as too narrow.", "r²SCAN+U+rVV10 can choose the wrong magnetic order, or give one to a crystal that really has none.", "With a U, an order of the d orbitals can distort a crystal far more than it really does."], "caution": "Some of these results are doubtful; see the notes after them.", "structure": {"cell": {"a": 6.084, "b": 6.104, "c": 6.195, "alpha": 96.16, "beta": 96.8, "gamma": 95.95}, "sites": [["Co", "1a", 0, 0, 0], ["H", "2i", 0.0637, 0.42, 0.1862], ["H", "2i", 0.1702, 0.6834, 0.7629], ["H", "2i", 0.1899, 0.0645, 0.4162], ["H", "2i", 0.2263, 0.8237, 0.3183], ["H", "2i", 0.3157, 0.2312, 0.8227], ["H", "2i", 0.4193, 0.202, 0.0626], ["Si", "1h", 0.5, 0.5, 0.5], ["O", "2i", 0.0653, 0.687, 0.8695], ["O", "2i", 0.1259, 0.9373, 0.3117], ["O", "2i", 0.3115, 0.1362, 0.9387], ["F", "2i", 0.2772, 0.342, 0.5654], ["F", "2i", 0.3406, 0.5677, 0.279], ["F", "2i", 0.4317, 0.7225, 0.6548]], "relaxed_in": "r²SCAN+U+rVV10 (U = 2.3 eV on Co)", "starting_structure": "a calculated one from the Materials Project"}, "values": {"sites": {"Co": {"Vzz_1e21_V_per_m2": 10.8, "asymmetry": 0.11, "Vzz_axis": "at 53° to its shortest bond (to O)", "isotope": "59Co", "quadrupole_coupling_size_MHz": 110, "highest_NQR_line_MHz": 23.4}, "H1": {"Vzz_1e21_V_per_m2": 3.83, "asymmetry": 0.12, "isotope": "2H", "quadrupole_coupling_size_MHz": 0.265, "highest_NQR_line_MHz": 0.206}, "H2": {"Vzz_1e21_V_per_m2": 3.83, "asymmetry": 0.11, "isotope": "2H", "quadrupole_coupling_size_MHz": 0.265, "highest_NQR_line_MHz": 0.206}, "H3": {"Vzz_1e21_V_per_m2": 3.84, "asymmetry": 0.12, "isotope": "2H", "quadrupole_coupling_size_MHz": 0.266, "highest_NQR_line_MHz": 0.207}, "H4": {"Vzz_1e21_V_per_m2": 3.8, "asymmetry": 0.12, "isotope": "2H", "quadrupole_coupling_size_MHz": 0.262, "highest_NQR_line_MHz": 0.205}, "H5": {"Vzz_1e21_V_per_m2": 3.81, "asymmetry": 0.12, "isotope": "2H", "quadrupole_coupling_size_MHz": 0.264, "highest_NQR_line_MHz": 0.206}, "H6": {"Vzz_1e21_V_per_m2": 3.9, "asymmetry": 0.12, "isotope": "2H", "quadrupole_coupling_size_MHz": 0.269, "highest_NQR_line_MHz": 0.21}, "Si": {"Vzz_1e21_V_per_m2": 0.097, "asymmetry": 0.81}, "O1": {"Vzz_1e21_V_per_m2": -14.3, "asymmetry": 0.72, "isotope": "17O", "quadrupole_coupling_size_MHz": 8.85, "highest_NQR_line_MHz": 2.45}, "O2": {"Vzz_1e21_V_per_m2": -14.3, "asymmetry": 0.71, "isotope": "17O", "quadrupole_coupling_size_MHz": 8.87, "highest_NQR_line_MHz": 2.46}, "O3": {"Vzz_1e21_V_per_m2": -14.6, "asymmetry": 0.7, "isotope": "17O", "quadrupole_coupling_size_MHz": 9.06, "highest_NQR_line_MHz": 2.52}, "F1": {"Vzz_1e21_V_per_m2": 10.8, "asymmetry": 0.1}, "F2": {"Vzz_1e21_V_per_m2": 10.8, "asymmetry": 0.1}, "F3": {"Vzz_1e21_V_per_m2": 10.8, "asymmetry": 0.09}}}, "ground_state": {"method": "r²SCAN+U+rVV10", "program": "dft", "energy_above_hull_meV_per_atom": 0, "magnetic_order": "ferromagnetic", "kind_of_order_is_decided_in_this_method": false}, "notes_on_the_results": {"notes": ["By Löwdin's projections, Co's d orbitals hold 7.20 electrons, and dxy + dx²−y² − (dxz + dyz)/2 − dz² is +0.40, with z along the axis of Vzz. These counts move charge from anions to cations, so they compare only between sites with like neighbours, and to about 0.03 electron. A positive imbalance makes Vzz more positive, but uneven p orbitals, which aren't counted, often outweigh it.", "Where the asymmetry is near 1, Vzz's sign and axis say little.", "The remaining notes are on the crystal's structure and ground state.", "The crystal's relaxation moved far from the starting structure.", "The crystal's relaxation began in space group R-3 with 26 atoms in the primitive cell, and didn't keep that symmetry.", "The magnetic order is undecided, since the lowest states are too close to rank with confidence.", "The electrons with a U may settle in several states, and this is the lowest that a search found in this cell."]}, "run_times": {"this_property": ["r²SCAN+U+rVV10 single point with electric field gradients (26 atoms, 192 k-points, spin-polarised): 51 s on 16 vCPUs (AMD EPYC).", "r²SCAN+U+rVV10 single point (26 atoms, 192 k-points, spin-polarised): 59 s on 16 vCPUs (AMD EPYC).", "Together these used 29 vCPU-minutes."]}}